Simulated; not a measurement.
{"series": "The B step (close-packed, with a triangular microfacet) between (111) terraces, on the (331) faces of fcc crystals", "what_changes": "the crystal", "about": "These values are gathered from the members' own records, and the series may have further members that aren't given here. A pair of members is compared in the methods that have both. The methods disagree on it if two put it in opposite orders, each by more than any stated margin, and it's otherwise too close to tell if one is within that margin. Signs are counted likewise. A percentage is null where the mean size is within the margin. Agreement between methods doesn't show that they're right.", "quantities": [{"quantity": "the step's energy, in meV/Å", "methods_and_checks": [{"for": ["Al"], "about": "Single points in VASP on PBEsol's structures, each stretched to the method's own bulk lattice, at 0 K and with no reconstruction. The slabs are about 24 Å thick, with 0.6 eV of smearing. The k-mesh is about 1.4 times as dense each way as our usual one. The method missed our check against 13 measured step energies: r²SCAN+rVV10 was within 20% on Cu, Ag, Pt and Pb, but far off on TiN(111) and Nb(110). Its dipoles were 28% and 76% under two measured ones."}, {"for": ["Cu", "Ir", "Ni", "Pt", "Rh"], "about": "Single points in VASP on PBEsol's structures, each stretched to the method's own bulk lattice, at 0 K and with no reconstruction. The slabs are about 18 Å thick, with 0.3 eV of smearing. The method missed our check against 13 measured step energies: r²SCAN+rVV10 was within 20% on Cu, Ag, Pt and Pb, but far off on TiN(111) and Nb(110). Its dipoles were 28% and 76% under two measured ones."}, {"for": ["fcc Co"], "about": "Single points in VASP on PBEsol's structures, each stretched to the method's own bulk lattice, at 0 K and with no reconstruction. The slabs are about 18 Å thick, with 0.3 eV of smearing. The method missed our check against 13 measured step energies: r²SCAN+rVV10 was within 20% on Cu, Ag, Pt and Pb, but far off on TiN(111) and Nb(110). Its dipoles were 28% and 76% under two measured ones. For cobalt, r²SCAN+rVV10 may be unreliable. Unlike PBEsol, RPBE and the LDA, it puts the fcc crystal below the hcp one in our runs, and its energies of steps on fcc Co(100) are 53 to 71% above PBEsol's."}], "members": [{"member": "Al", "r²SCAN+rVV10": 92.9, "PBEsol": 88.7, "RPBE": 73.3, "LDA": 87.3}, {"member": "Cu", "r²SCAN+rVV10": 130.0, "PBEsol": 125.3, "RPBE": 90.0, "LDA": 135.7}, {"member": "Ir", "r²SCAN+rVV10": 249.5, "PBEsol": 252.9, "RPBE": 199.7, "LDA": 262.4}, {"member": "Ni", "r²SCAN+rVV10": 171.7, "PBEsol": 173.7, "RPBE": 134.0, "LDA": 187.5}, {"member": "Pt", "r²SCAN+rVV10": 145.9, "PBEsol": 152.1, "RPBE": 103.2, "LDA": 163.5}, {"member": "Rh", "r²SCAN+rVV10": 196.3, "PBEsol": 200.7, "RPBE": 152.3, "LDA": 214.3}, {"member": "fcc Co", "r²SCAN+rVV10": 178.2, "PBEsol": 191.4, "RPBE": 149.1, "LDA": 206.1}], "agreement": {"margin": 3.0, "all methods": {"on_each_member's_sign": {"agree": 7, "disagree": 0}, "on_each_pair's_order": {"agree": 21, "disagree": 0}}, "PBEsol against r²SCAN+rVV10": {"on_each_member's_sign": {"agree": 7, "disagree": 0}, "on_each_pair's_order": {"agree": 21, "disagree": 0}, "mean_difference": 2.9, "mean_absolute_difference_as_percent_of_the_mean_size": 3.3, "mean_absolute_difference_in_changes_between_members_as_percent_of_their_mean_size": 12.1}, "RPBE against r²SCAN+rVV10": {"on_each_member's_sign": {"agree": 7, "disagree": 0}, "on_each_pair's_order": {"agree": 21, "disagree": 0}, "mean_difference": -37.6, "mean_absolute_difference_as_percent_of_the_mean_size": 22.6, "mean_absolute_difference_in_changes_between_members_as_percent_of_their_mean_size": 19.8}, "LDA against r²SCAN+rVV10": {"on_each_member's_sign": {"agree": 7, "disagree": 0}, "on_each_pair's_order": {"agree": 21, "disagree": 0}, "mean_difference": 13.2, "mean_absolute_difference_as_percent_of_the_mean_size": 8.9, "mean_absolute_difference_in_changes_between_members_as_percent_of_their_mean_size": 20.5}}}, {"quantity": "the step's dipole, in debye for each period", "methods_and_checks": [{"for": ["Al"], "about": "Single points in VASP on PBEsol's structures, each stretched to the method's own bulk lattice, at 0 K and with no reconstruction. The slabs are about 24 Å thick, with 0.6 eV of smearing. The k-mesh is about 1.4 times as dense each way as our usual one. The method missed our check against 13 measured step energies: r²SCAN+rVV10 was within 20% on Cu, Ag, Pt and Pb, but far off on TiN(111) and Nb(110). Its dipoles were 28% and 76% under two measured ones."}, {"for": ["Cu", "Ir", "Ni", "Pt", "Rh"], "about": "Single points in VASP on PBEsol's structures, each stretched to the method's own bulk lattice, at 0 K and with no reconstruction. The slabs are about 18 Å thick, with 0.3 eV of smearing. The method missed our check against 13 measured step energies: r²SCAN+rVV10 was within 20% on Cu, Ag, Pt and Pb, but far off on TiN(111) and Nb(110). Its dipoles were 28% and 76% under two measured ones."}, {"for": ["fcc Co"], "about": "Single points in VASP on PBEsol's structures, each stretched to the method's own bulk lattice, at 0 K and with no reconstruction. The slabs are about 18 Å thick, with 0.3 eV of smearing. The method missed our check against 13 measured step energies: r²SCAN+rVV10 was within 20% on Cu, Ag, Pt and Pb, but far off on TiN(111) and Nb(110). Its dipoles were 28% and 76% under two measured ones. For cobalt, r²SCAN+rVV10 may be unreliable. Unlike PBEsol, RPBE and the LDA, it puts the fcc crystal below the hcp one in our runs, and its energies of steps on fcc Co(100) are 53 to 71% above PBEsol's."}], "members": [{"member": "Al"}, {"member": "Cu", "r²SCAN+rVV10": 0.147, "PBEsol": 0.139, "RPBE": 0.128, "LDA": 0.134}, {"member": "Ir", "r²SCAN+rVV10": 0.191, "PBEsol": 0.183, "RPBE": 0.179, "LDA": 0.176}, {"member": "Ni", "r²SCAN+rVV10": 0.157, "PBEsol": 0.156, "RPBE": 0.145, "LDA": 0.15}, {"member": "Pt", "r²SCAN+rVV10": 0.177, "PBEsol": 0.166, "RPBE": 0.157, "LDA": 0.161}, {"member": "Rh", "r²SCAN+rVV10": 0.175, "PBEsol": 0.173, "RPBE": 0.164, "LDA": 0.167}, {"member": "fcc Co", "r²SCAN+rVV10": 0.194, "PBEsol": 0.191, "RPBE": 0.186, "LDA": 0.182}]}]}